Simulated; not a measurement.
{"formula": "CuWO4", "space_group": "P-1", "property": "barrier to an ion's migration", "of": {"ion": "Cu", "charge": 2, "mechanism": "vacancy", "path": "the easiest that leads in all three directions"}, "method": {"name": "r²SCAN in a supercell, on paths from nudged elastic bands in the learned potential PET-OMat", "program": "The DFT code, with UPET 0.3.1 and ASE 3.30 for the paths", "known_error": ""}, "notes": ["The barrier is the least energy, above the lowest form of one isolated vacancy, at which the hops that were found join into one network in three directions. The energy to make the vacancy, its binding to other defects, and zero-point motion are left out.", "The supercell has 96 atoms and repeats every 10.4 Å, with the crystal's lattice held. The vacancy is made by removing Cu²⁺, against a uniform background charge, so no polaron goes with it.", "The potential's own figures and the size corrections come from structures that the learned potential PET-OMat relaxed and DFT didn't. The potential was trained on PBE, and has no notion of charge.", "Each energy has its own size correction, for the strain between the defect and its periodic copies, which the potential finds in a cell of 288 atoms. By a sum over point charges, the charge's interaction with its copies makes the barrier too high by about 1.2 eV divided by the static permittivity, which wasn't calculated.", "The search follows a limited number of forms and hops, and can miss a lower path.", "Fixed settings of the search for hops, unless a run says otherwise: BFGS relaxes the defect's forms to 0.015 eV/Å or for 150 steps, whichever comes first. Each hop is first relaxed halfway along, in up to 5 of the roomiest ways past the atoms in between. Only hops that may bear on a barrier, and a few more, get a band, by one of those ways. Another way gets one only if its middle lies below that band's top, so a lower way can be missed. A band starts with 5 to 9 images between its ends, and has springs of 1 eV/Å² and the improved tangent. FIRE moves it to 0.3 eV/Å or for 25 steps, and then, with its top image climbing and looser limits for the others, to 0.04 eV/Å or for 80 steps. A band that passes a resting place is split there. A top image that hasn't settled is then moved on its own, by BFGS. A hop is given up if its ends relax to other places, if over 0.12 eV/Å is left on its top image, or if an atom jumps over 2.2 Å between images. In a larger cell BFGS relaxes each form and saddle to 0.01 eV/Å or for 110 steps, with a saddle kept from moving along its unstable mode, or along its band if none is found. It counts as lost there if its fastest atom's distance to one of its 4 nearest neighbours changes by over 0.3 Å. Any band still running 120 minutes into the search is stopped, and so is any relaxation at 180 minutes.", "Fixed settings of the denser bands in PET-OMat: up to 12 hops that still have no saddle, and may decide the easiest path or the barrier that was asked for, get such bands from two starts, and keep the lower. Those have 7 to 35 images between their ends, whatever number the run has set, and springs of 5 eV/Å². FIRE moves them whole for up to 250 steps, and only then do their top images climb, by BFGS. They are given up 220 minutes into the search, and in this potential the search's other two limits on time are 180 minutes longer than usual.", "Fixed settings of DFT's correction of a hop: it takes up to 10 quasi-Newton steps, which start from the potential's force constants and move no atom over 0.2 Å. They end once the next is predicted to change the energy by under 0.02 eV, or 0.06 after the last that is allowed, and that change is added. A saddle whose first forces reach 0.15 eV/Å (rms) is also tested by a step off it, if any step is left.", "The values leave out spin–orbit coupling.", "The remaining notes are on the crystal's structure and ground state.", "r²SCAN can choose the wrong magnetic order, or give one to a crystal that really has none."], "caution": "Some of these results are doubtful; see the notes after them.", "structure": {"cell": {"a": 4.72, "b": 4.874, "c": 5.874, "alpha": 87.78, "beta": 82.03, "gamma": 86.96}, "sites": [["Cu", "2i", 0.0065, 0.2476, 0.3447], ["W", "2i", 0.4779, 0.2551, 0.8279], ["O", "2i", 0.2348, 0.9036, 0.3806], ["O", "2i", 0.2491, 0.4297, 0.649], ["O", "2i", 0.2832, 0.9485, 0.911], ["O", "2i", 0.2858, 0.4289, 0.1206]], "relaxed_in": "r²SCAN", "starting_structure": "a measured one from the Crystallography Open Database"}, "values": {"barrier_in_all_three_directions_eV": 1.77, "hops_calculated_in_DFT": [{"between": "two Cu sites", "length_Å": 4.66, "saddle_above_the_lowest_form_eV": 1.43}, {"between": "two Cu sites", "length_Å": 2.97, "saddle_above_the_lowest_form_eV": 1.67}, {"between": "two Cu sites", "length_Å": 4.72, "direction": "along a", "saddle_above_the_lowest_form_eV": 1.77}], "neighbours_of_the_moving_ion": {"at_the_limiting_saddle": "4 O at 1.86 to 2.16 Å, 1 more O at 2.60 Å and 3 W at 2.78 to 3.04 Å", "nearest_other_atom_there": "O at 2.79 Å", "nearest_O_there_had_they_not_moved": "1.72 to 2.46 Å", "nearest_O_when_it_is_on_its_lattice_site": "4 at 1.93 to 1.98 Å"}, "size_correction_in_the_barrier_eV": -0.16, "by_the_learned_potential_alone": {"barrier_in_all_three_directions_eV": 1.74, "energies_along_the_limiting_hop_without_size_correction_eV": [0.0, 0.38, 1.07, 1.48, 1.69, 1.47, 1.64, 1.9, 1.47, 0.45, 0.0], "limiting_hop_bows_by_Å": 0.3}}, "ground_state": {"method": "r²SCAN", "program": "dft", "energy_above_hull_meV_per_atom": 4, "magnetic_order": "antiferromagnetic"}, "notes_on_the_results": {"notes": ["The path also needs 1 other kind of hop, with a lower saddle, which this calculation left to the potential.", "In the potential, and before any correction for the cell's size, the limiting hop has a resting place on the way, 0.43 eV below the saddle.", "The supercell's net moment is 1.0 μB with the vacancy at rest, and 1.0 at the saddle, where the moving Cu has 0.6. Each was started from one pattern of spins, and other states of the spins or orbitals, which weren't searched, could shift the barrier. Hops that differ only in the spins of their two sites count as one, so another of them may be lower.", "On the potential's vacancy and saddle, r²SCAN found forces of 0.25 eV/Å (rms). Relaxing them in r²SCAN moved atoms by up to 0.21 Å. That took 1 step for the vacancy and 4 steps for the saddle.", "Of 13 candidate hops, the potential has a finished band for 6. With no correction for the cell's size, it has the limiting hop's top at 1.90 eV. The lowest hops that this calculation left to the potential are one of 3.11 Å, with its top at 0.68 eV; one of 4.87 Å along b, at 2.56 eV; one of 5.87 Å along c, at 2.77 eV. Those with no finished band include one of 4.80 Å, whose roughly relaxed middle lies at 2.77 eV.", "The easiest path, which crosses the crystal along c, takes 1.43 eV, by a calculation that rests partly on structures which only the potential relaxed.", "For such a defect a potential can be much farther from DFT than for a simple ion in a salt. To the potential this lattice is squeezed, with a mean pressure of 7.0 GPa, which can shift its own values. PET-OMat learned the oxides and fluorides of W with a Hubbard U. PET-OMat takes no spins as input, and learned mostly from parallel ones.", "In the supercell the potential has 1.72 eV for the saddle that limits its own easiest path, and on the same structures, with no atom moved, a second potential, MACE-MPA-0, has 1.40 eV.", "The remaining notes are on the crystal's structure and ground state.", "Without a U, the gap in r²SCAN of a compound with moments on an open d shell can be several times too narrow."]}, "run_times": {"this_property": ["The learned potential PET-OMat, relaxations and nudged elastic bands for a vacancy's hops, then single points of the smaller cell in MACE-MPA-0 (95 atoms, at least 6 paths, minima and saddles relaxed again with 287 atoms): 12 min on 16 vCPUs (AMD EPYC).", "The learned potential PET-OMat, finite-difference Hessian to precondition DFT's steps, 4 runs (95 atoms): 69 to 88 s each on 4 vCPUs (AMD EPYC), summing to 5.5 min.", "r²SCAN single point, 18 runs (95 atoms, 1 k-point, spin-polarised, charged cell): 22 to 37 s each on 16 vCPUs (AMD EPYC), summing to 8.0 min.", "Together these used 5.6 vCPU-hours."]}}